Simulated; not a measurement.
{"formula": "Sc6CoCu5", "space_group": "Immm", "property": "altermagnetism and spin splitting", "method": {"name": "r²SCAN", "program": "dft", "known_error": "Its classing of a given order agreed with a second analysis for all 137 antiferromagnets in our tests, so it is as sure as the calculated order and structure."}, "notes": ["In the calculated order, spins are parallel out to 4.55 Å, and opposed in all of the Co–Co pairs at 6.47 Å and in 2/3 at 7.90 Å. The real crystal's pattern can be another.", "The remaining notes are on the crystal's structure and ground state.", "r²SCAN puts the magnetic metals Cr, Fe and Co too low in energy beside many of their compounds, so one that has been made can seem unstable, most of all where that element is among its competing phases.", "r²SCAN can give a metal moments that are too large, or that the real one lacks, and can choose the wrong order."], "structure": {"cell": {"a": 4.551, "b": 6.465, "c": 13.666}, "sites": [["Sc", "4g", 0, 0.2443, 0], ["Sc", "8l", 0, 0.2532, 0.3356], ["Co", "2b", 0, 0.5, 0.5], ["Cu", "2c", 0.5, 0.5, 0], ["Cu", "4i", 0, 0, 0.1645], ["Cu", "4j", 0.5, 0, 0.3343]], "relaxed_in": "r²SCAN", "starting_structure": "a calculated one from the Alexandria database"}, "values": {"is_altermagnet": false, "largest_spin_moment_within_a_sphere_μB": 1.35}, "ground_state": {"method": "r²SCAN", "program": "dft", "energy_above_hull_meV_per_atom": 11, "magnetic_order": "antiferromagnetic"}, "notes_on_the_results": {"notes": ["It isn't an altermagnet, since a translation takes one spin's atoms to the other's, which makes the two spins' bands the same at every k-point. None of the orders that were searched is one."]}}